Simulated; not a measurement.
{"property": "hyperfine couplings of a paramagnetic defect, as ESR and ENDOR would see them", "host": "rutile GeO₂", "formula": "GeO2", "defect": "Si on a site of Ge next to a vacancy of Ge", "symbol": "Si_Ge–v_Ge", "charge": -2, "spin_S": "1", "method": "Every coupling is calculated by DFT, and not measured, in the plane-wave PAW program VASP 6.6.1 (a patched build), with the tensors as in Szász, Hornos, Marsman and Gali (Phys. Rev. B 88, 075202). Each is under its method's name: the screened hybrid HSE06; DD-PBE0, an unscreened hybrid with a share of 1/ε∞ = 0.249 of exact exchange (with ε∞ from r²SCAN in our DFT code); the meta-GGA r²SCAN; or the GGA PBEsol. With less exact exchange a trapped carrier tends to spread further. The cell has 144 sites, on r²SCAN's lattice from our DFT code, with the Γ point alone, a cutoff of 400 eV and the PAW files Ge_d_GW, O and Si_GW. The starting structure and the spin came from an earlier search over sites, shapes and spins, in r²SCAN and HSE06 in our DFT code. HSE06 relaxed it at that spin, aiming at forces under 0.05 eV/Å. Each method was then made self-consistent at that one structure and spin, from HSE06's orbitals. The contact term includes VASP's perturbative term for the core's polarisation at O, which VASP finds with a GGA's potential in every method. It leaves out the frozen core's polarisation at Ge and Si. No zero-field splitting is given, since this method can't give one for spins on heavier atoms or on separate anions. The calculation is scalar-relativistic, with no spin–orbit coupling, and so has no g shift and no orbital term. It has no vibrations either. Nuclear spins, moments and abundances are from EasySpin's table, after Stone (IAEA INDC(NDS)-0658 and 0650).", "lab_check": "For nuclei other than transition-metal guests' own, the method passed its check against 73 measured couplings of 45 centres: HSE06's median error in a coupling's size was 7%, with 65 within 30%. DD-PBE0's was 7%, r²SCAN's 10% and PBEsol's 19%. HSE06's median error in 16 measured quadrupole couplings' sizes was 8%, and 58 of 71 centres had the point group of their source's model. Signs weren't checked, and many of the measured values were read from abstracts or from others' tables. Another 8 measured centres have no finished calculation.", "known_error": "In tests in HSE06 on a few centres, the largest coupling of the atom with the most spin changed by up to 7% in a cell twice as large (5 centres, in SiC, AlN, Si₃N₄ and HfO₂), by up to 3% with a higher cutoff and finer grids (9 centres), and by under 1% when relaxed further (10). In the first two of those tests, weaker couplings changed by up to 11% and 6%. All of those were at the Γ point. For five more centres in smaller cells of InGaZnO₄, In₂O₃ and ZnO, three of them at a mean-value point, the higher cutoff and finer grids changed none by over 4%. In narrower gaps the spin reaches further, and the errors are larger: for Se⁺ in Si, in PBEsol, 512 sites on a mesh changed the nearest Si's coupling by about 20%, and a weaker one by over a factor of two. Each PAW file was tested on a few small radicals or free ions, against all-electron X2C in PySCF in the same functional, with the coupling's operator by our own code. Each isotope below has VASP's error in a for the worst test with s-like spin, and for the worst with pure p or d spin, whose a comes from polarisation alone, where there was such a test. Those errors are percentages of the all-electron HSE06 value, and a positive one lies on the side away from zero. With p or d spin, much of r²SCAN's and PBEsol's difference from HSE06 in a is this error in the core's treatment, so b and the atoms' spins compare the functionals more fairly. The field gradients weren't tested in that way. Quadrupole couplings of B, Zn, Ga, Ge and In may be somewhat off. Searching 61 defects again, with three times the random moves, found a lower state at 7 of their 183 stable charges (4%).", "definitions": "Couplings are for H = S·A·I, with the state's whole spin S, and include the sign of the isotope's magnetic moment. The isotropic part a is the contact term. The axial part b is half of the dipolar principal value of largest size, so an axial tensor has a + 2b along its axis and a − b across it. At g = 2, 28.0 MHz splits a line by 1 mT. Vzz is the electric field gradient's principal value of largest size, and η is |Vxx − Vyy|/|Vzz|. In the methods other than HSE06, b and Vzz are from the principal values whose axes lie nearest to HSE06's. An atom's spin is the net spin, in electrons, of all the space that is nearer to it than to any other atom, so a vacancy's is shared among its neighbours. The parts by angular momentum are those within its PAW sphere, which misses much of a diffuse orbital and can take in some of a neighbour's. Places are in Å from the defect's middle. They and the axes are in the Cartesian frame of the primitive cell below. A small v is a vacancy.", "structure_in_HSE06": {"in_words": "One Si lies on a 6-fold site of Ge, with 6 O at 1.76 to 1.81 Å. A 6-fold site of Ge is empty, 3.51 Å from the Si.", "atoms_as_element_x_y_z_spin": ["Si 1.14 -1.13 0.71 -0.01", "O 1.90 -0.25 -0.61 0.02", "O 2.39 -2.40 0.73 0.00", "O 0.28 -1.95 -0.64 0.00", "O -0.23 0.03 0.87 0.85", "O 0.24 -1.90 2.07 0.11", "O 1.96 -0.28 2.09 0.00", "O -2.02 2.02 0.79 0.01", "O -0.24 0.21 -2.21 0.01", "O -2.57 -0.26 -0.73 0.02", "O 0.29 2.52 -0.69 0.01", "O -1.96 2.14 -2.27 0.88"]}, "spin_on_all_atoms_by_element": {"HSE06": {"Ge": -0.03, "O": 2.04, "Si": -0.01}, "DD-PBE0": {"Ge": -0.03, "O": 2.04, "Si": -0.01}, "r²SCAN": {"Ge": -0.04, "O": 2.04, "Si": -0.01}, "PBEsol": {"Ge": -0.03, "O": 2.04, "Si": -0.01}}, "isotopes": {"²⁹Si": {"I": "1/2", "γ/2π_MHz/T": -8.465, "natural_abundance_percent": 4.6832, "tests_on_radicals": {"with s-like spin": {"all_electron_a_in_HSE06_MHz": -416, "VASP's_error_percent": {"HSE06": 1, "r²SCAN": -5, "PBEsol": 2}}, "with pure p spin": {"all_electron_a_in_HSE06_MHz": -145, "VASP's_error_percent": {"HSE06": 3, "r²SCAN": -15, "PBEsol": 8}}, "VASP's_error_in_b_in_HSE06_percent": -1}}, "¹⁷O": {"I": "5/2", "γ/2π_MHz/T": -5.774, "Q_barn": -0.0256, "natural_abundance_percent": 0.038, "tests_on_radicals": {"with s-like spin": {"all_electron_a_in_HSE06_MHz": -275, "VASP's_error_percent": {"HSE06": 3, "r²SCAN": 15, "PBEsol": 6}}, "with pure p spin": {"all_electron_a_in_HSE06_MHz": -58.8, "VASP's_error_percent": {"HSE06": 5, "r²SCAN": 69, "PBEsol": 19}}, "VASP's_error_in_b_in_HSE06_percent": 2}}, "⁷³Ge": {"I": "9/2", "γ/2π_MHz/T": -1.49, "Q_barn": -0.19, "natural_abundance_percent": 7.73, "tests_on_radicals": {"with s-like spin": {"all_electron_a_in_HSE06_MHz": -209, "VASP's_error_percent": {"HSE06": -3, "r²SCAN": -4, "PBEsol": 0}}, "with pure p spin": {"all_electron_a_in_HSE06_MHz": -60.2, "VASP's_error_percent": {"HSE06": -12, "r²SCAN": -18, "PBEsol": 1}}, "VASP's_error_in_b_in_HSE06_percent": -1}}}, "about_the_shells": "No symmetry was imposed on the runs. The approximate point group has those of the crystal's operations that keep the nearby atoms within 0.07 Å (0.2 Å in a flexible network, if its bonds match), and the main spins and their couplings within 15%, in HSE06 or on a mesh if one was run. Spins and tensors are averaged over it, since the supercell and its k-point often have less symmetry than the defect. Where they split like nuclei by more than that, the group found is too low. A shell is the nuclei of one element that lie about as far from the defect's middle and whose principal values match within about 5% of the largest, by symmetry or by chance. Its values are their mean, and its place, neighbours and axis are those of one of them. Only the defect's own atoms, those with the most spin and the most strongly coupled are given, and none that lies nearly as close to the defect's image in the next cell. The values are for one frozen structure, whose spin can be gathered on fewer atoms than ESR finds. A real centre that hops or tunnels between like distortions shows their average, and one on another of the host's sites may differ.", "approximate_point_group": "C1", "shells": [{"nucleus": "²⁹Si", "count": 1, "role": "the defect's own", "place_Å": "1.14 -1.13 0.71", "from_the_nearest_atom_with_the_most_spin_Å": 5.4, "neighbours": "6 O at 1.76 to 1.81 Å", "spin_on_each_atom": {"HSE06": -0.01, "DD-PBE0": -0.01, "r²SCAN": -0.011, "PBEsol": -0.008}, "spin_in_its_sphere_in_HSE06": {"s": -0.003, "p": -0.006, "d": -0.003}, "isotropic_a_MHz": {"HSE06": 12.4, "DD-PBE0": 12.4, "r²SCAN": 12.1, "PBEsol": 10.8}, "axial_b_MHz": {"HSE06": -0.42, "DD-PBE0": -0.43, "r²SCAN": -0.32, "PBEsol": -0.3}, "principal_values_in_HSE06_MHz": [13.0, 12.6, 11.6], "axis_of_b_in_HSE06": "0.74 -0.66 0.09"}, {"nucleus": "¹⁷O", "count": 1, "role": "the one with the most spin in HSE06", "place_Å": "-1.96 2.14 -2.27", "neighbours": "2 Ge at 1.90 to 1.91 Å", "spin_on_each_atom": {"HSE06": 0.881, "DD-PBE0": 0.882, "r²SCAN": 0.801, "PBEsol": 0.604}, "spin_in_its_sphere_in_HSE06": {"s": 0.014, "p": 0.711}, "isotropic_a_MHz": {"HSE06": -28.2, "DD-PBE0": -28.2, "r²SCAN": -51.3, "PBEsol": -11.6}, "core's_part_of_a_in_HSE06_MHz": 56.5, "axial_b_MHz": {"HSE06": -66.4, "DD-PBE0": -66.5, "r²SCAN": -61.1, "PBEsol": -44.9}, "principal_values_in_HSE06_MHz": [-161, 39.2, 37.2], "axis_of_b_in_HSE06": "0.32 0.74 -0.59", "quadrupole_coupling_eQVzz/h_MHz": {"HSE06": -13.4, "DD-PBE0": -13.4, "r²SCAN": -11.7, "PBEsol": -6.8}, "η_in_HSE06": 0.92}, {"nucleus": "¹⁷O", "count": 1, "place_Å": "-0.23 0.03 0.87", "from_the_nearest_atom_with_the_most_spin_Å": 4.16, "neighbours": "1 Si at 1.80 Å and 1 Ge at 1.93 Å", "spin_on_each_atom": {"HSE06": 0.851, "DD-PBE0": 0.852, "r²SCAN": 0.786, "PBEsol": 0.638}, "spin_in_its_sphere_in_HSE06": {"s": 0.014, "p": 0.693}, "isotropic_a_MHz": {"HSE06": -29.1, "DD-PBE0": -29.0, "r²SCAN": -52.4, "PBEsol": -14.3}, "core's_part_of_a_in_HSE06_MHz": 55.2, "axial_b_MHz": {"HSE06": -65.3, "DD-PBE0": -65.4, "r²SCAN": -61.0, "PBEsol": -48.5}, "principal_values_in_HSE06_MHz": [-160, 37.0, 35.3], "axis_of_b_in_HSE06": "0.26 0.71 -0.65", "quadrupole_coupling_eQVzz/h_MHz": {"HSE06": -13.1, "DD-PBE0": -13.1, "r²SCAN": -11.7, "PBEsol": -8.14}, "η_in_HSE06": 0.96}, {"nucleus": "¹⁷O", "count": 1, "place_Å": "0.24 -1.90 2.07", "from_the_nearest_atom_with_the_most_spin_Å": 6.33, "neighbours": "1 Si at 1.80 Å and 2 Ge at 1.90 to 1.96 Å", "spin_on_each_atom": {"HSE06": 0.109, "DD-PBE0": 0.109, "r²SCAN": 0.131, "PBEsol": 0.149}, "spin_in_its_sphere_in_HSE06": {"s": 0.004, "p": 0.098}, "isotropic_a_MHz": {"HSE06": -13.8, "DD-PBE0": -13.8, "r²SCAN": -15.9, "PBEsol": -9.49}, "core's_part_of_a_in_HSE06_MHz": 8.26, "axial_b_MHz": {"HSE06": -10.0, "DD-PBE0": -9.97, "r²SCAN": -11.6, "PBEsol": -12.5}, "principal_values_in_HSE06_MHz": [-33.8, -3.95, -3.7], "axis_of_b_in_HSE06": "-0.43 0.81 -0.40", "quadrupole_coupling_eQVzz/h_MHz": {"HSE06": 6.1, "DD-PBE0": 6.09, "r²SCAN": 5.56, "PBEsol": 5.08}, "η_in_HSE06": 0.07}, {"nucleus": "¹⁷O", "count": 1, "place_Å": "-2.48 4.18 -3.58", "from_the_nearest_atom_with_the_most_spin_Å": 2.48, "neighbours": "3 Ge at 1.88 to 1.93 Å", "spin_on_each_atom": {"HSE06": 0.066, "DD-PBE0": 0.066, "r²SCAN": 0.083, "PBEsol": 0.087}, "spin_in_its_sphere_in_HSE06": {"s": 0.002, "p": 0.06}, "isotropic_a_MHz": {"HSE06": -7.47, "DD-PBE0": -7.48, "r²SCAN": -8.78, "PBEsol": -4.23}, "core's_part_of_a_in_HSE06_MHz": 5.02, "axial_b_MHz": {"HSE06": -6.27, "DD-PBE0": -6.27, "r²SCAN": -7.6, "PBEsol": -7.38}, "principal_values_in_HSE06_MHz": [-20.0, -1.36, -1.04], "axis_of_b_in_HSE06": "-0.38 0.79 -0.48", "quadrupole_coupling_eQVzz/h_MHz": {"HSE06": 7.16, "DD-PBE0": 7.15, "r²SCAN": 6.67, "PBEsol": 6.47}, "η_in_HSE06": 0.1}, {"nucleus": "¹⁷O", "count": 1, "place_Å": "0.21 2.49 -3.57", "from_the_nearest_atom_with_the_most_spin_Å": 2.56, "neighbours": "3 Ge at 1.86 to 1.93 Å", "spin_on_each_atom": {"HSE06": 0.022, "DD-PBE0": 0.022, "r²SCAN": 0.029, "PBEsol": 0.039}, "spin_in_its_sphere_in_HSE06": {"s": 0.001, "p": 0.02}, "isotropic_a_MHz": {"HSE06": -2.56, "DD-PBE0": -2.56, "r²SCAN": -2.56, "PBEsol": -1.14}, "core's_part_of_a_in_HSE06_MHz": 1.69, "axial_b_MHz": {"HSE06": -2.21, "DD-PBE0": -2.2, "r²SCAN": -2.7, "PBEsol": -3.01}, "principal_values_in_HSE06_MHz": [-6.98, -0.56, -0.14], "axis_of_b_in_HSE06": "0.94 -0.11 -0.33", "quadrupole_coupling_eQVzz/h_MHz": {"HSE06": 7.6, "DD-PBE0": 7.59, "r²SCAN": 7.27, "PBEsol": 7.02}, "η_in_HSE06": 0.11}, {"nucleus": "¹⁷O", "count": 1, "place_Å": "-2.57 -0.26 -0.73", "from_the_nearest_atom_with_the_most_spin_Å": 2.91, "neighbours": "2 Ge at 1.77 to 1.78 Å", "spin_on_each_atom": {"HSE06": 0.018, "DD-PBE0": 0.018, "r²SCAN": 0.037, "PBEsol": 0.072}, "spin_in_its_sphere_in_HSE06": {"s": 0.001, "p": 0.016}, "isotropic_a_MHz": {"HSE06": -3.6, "DD-PBE0": -3.6, "r²SCAN": -5.12, "PBEsol": -3.83}, "core's_part_of_a_in_HSE06_MHz": 1.29, "axial_b_MHz": {"HSE06": -1.65, "DD-PBE0": -1.63, "r²SCAN": -3.07, "PBEsol": -5.32}, "principal_values_in_HSE06_MHz": [-6.9, -2.2, -1.69], "axis_of_b_in_HSE06": "0.06 0.96 -0.28", "quadrupole_coupling_eQVzz/h_MHz": {"HSE06": -6.86, "DD-PBE0": -6.87, "r²SCAN": -6.49, "PBEsol": -5.96}, "η_in_HSE06": 0.95}, {"nucleus": "⁷³Ge", "count": 1, "place_Å": "-3.41 3.38 -2.14", "from_the_nearest_atom_with_the_most_spin_Å": 1.91, "neighbours": "6 O at 1.85 to 1.91 Å", "spin_on_each_atom": {"HSE06": -0.008, "DD-PBE0": -0.008, "r²SCAN": -0.009, "PBEsol": -0.007}, "spin_in_its_sphere_in_HSE06": {"s": -0.004, "p": -0.008, "d": -0.001}, "isotropic_a_MHz": {"HSE06": 5.81, "DD-PBE0": 5.76, "r²SCAN": 5.69, "PBEsol": 5.53}, "axial_b_MHz": {"HSE06": -0.12, "DD-PBE0": -0.12, "r²SCAN": -0.13, "PBEsol": -0.07}, "principal_values_in_HSE06_MHz": [6.03, 5.82, 5.57], "quadrupole_coupling_eQVzz/h_MHz": {"HSE06": 14.0, "DD-PBE0": 14.0, "r²SCAN": 12.0, "PBEsol": 10.3}, "η_in_HSE06": 0.25}], "agreement_between_methods": {"about": "Each is against HSE06. The overlap is 1 − Σ|s − s′|/Σ(|s| + |s′|) over all atoms, and is 1 where their spins are the same. The counts and the mean are over the shells above that have a principal value of 5 MHz or more in HSE06, and the mean is of the changes' sizes, in the principal value whose axis lies nearest to that of HSE06's largest. DD-PBE0 has nearly HSE06's share of exact exchange in this host, so their agreement is little test.", "DD-PBE0": {"overlap_of_the_atoms'_spins": 1.0, "shells_with_the_same_sign_of_a": "8 of 8", "same_strongest_shell": true, "mean_change_in_the_largest_principal_value_percent": 0}, "r²SCAN": {"overlap_of_the_atoms'_spins": 0.93, "shells_with_the_same_sign_of_a": "8 of 8", "same_strongest_shell": false, "mean_change_in_the_largest_principal_value_percent": 17}, "PBEsol": {"overlap_of_the_atoms'_spins": 0.76, "shells_with_the_same_sign_of_a": "8 of 8", "same_strongest_shell": false, "mean_change_in_the_largest_principal_value_percent": 26}}, "host_crystal": {"space_group": "P4_2/mnm", "primitive_cell_Å": ["0.0000 0.0000 2.8701", "4.4116 0.0000 0.0000", "0.0000 4.4116 0.0000"], "supercell_matrix": [[3, 0, 2], [-3, 2, 0], [-3, 0, 2]], "nearest_image_Å": 12.3}, "run_times": ["a rough start in PBEsol or PBEsol+U, an HSE06 relaxation, and the couplings in HSE06 and then in the three other methods, in VASP (143 atoms): 7,648 s on 16 vCPUs (AMD EPYC)."]}